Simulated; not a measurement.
{"material": "Pm-3m TbHg(100) on I4/mcm Nb₅Si₃(100)", "family": "joints between two conductors", "design": {"substrate": "Nb5Si3", "film": "TbHg", "fit": 1}, "method": "One abrupt interface between two stoichiometric slabs in vacuum, at 0 K, with the film strained to the substrate. Each crystal was relaxed beforehand in r²SCAN+rVV10 in VASP. The learned potential PET-MAD ranked its faces and endings, and with D3 chose the arrangement, and but for a ferromagnet set the film's thinning and inner displacements and each slab's far face, which DFT holds as they are. r²SCAN+rVV10 in our DFT code (PAW, 480 eV, dipole correction) relaxed up to 6 Å on each side of the interface, and the same atoms of each slab alone, for up to three pairs of endings. The values are those of the pair with the highest work of separation less what its two cuts cost in the potential.", "check_against_measurements": {"summary": "The works were compared with published values for 30 pairs. The 6 pairs of solid elements, whose values rest on estimated surface energies, were 0.27 J/m² off (root mean square), but the 24 of a metal on a carbide, nitride or boride, mostly measured as liquid drops and then raised by 28% (the median by which the solid metals' calculated surface energies exceed their liquids' measured surface tensions), were 1.3 J/m² too high on average, and their differences hardly beat predicting none (1.15 against 1.26 J/m²). The work functions of 41 faces, nearly all of elements, were 0.31 eV off, and 0.11 eV too low on average. Works between other compounds, and the distance, are unchecked. About a fifth of the library was added after this comparison: most of its magnets, ordered alloys and semimetals, every crystal of over 24 atoms, and those with Pr, Nd or a noble gas.", "properties": {"work of separation": {"bar": "missed, with an error in a change of 1.18 J/m², against a bar of 0.45 and 1.44 for predicting no change", "least_change_taken_as_resolved": "1.45 J/m²"}, "contact potential": {"bar": "missed, with an error in a change of 0.41 eV, against a bar of 0.30 and 0.82 for predicting no change", "least_change_taken_as_resolved": "0.45 eV"}}}, "known_limit": "Where our DFT code holds a lanthanide's 4f shell in the core, it uses pslibrary's PAW files with an added f projector. That projector was set by agreement with VASP, so a repeat in VASP isn't wholly independent. Where a line on other endings gives only their values, their warnings weren't printed. Such an ending may have a field, charge in its bands, next to no gap or rearranged atoms, as about half of those in a test of junctions did.", "warnings": ["The 4f electrons of Tb are held in the core, as for a trivalent atom.", "Nothing tests whether the two crystals would react, or whether this interface could be grown. Other faces, endings or oxygen contents can give very different values."], "substrate": {"formula": "Nb5Si3", "space_group": "I4/mcm", "lattice_lengths_A": [10.031, 10.031, 5.051], "face": "(100)", "cells_in_the_ending": 1, "outer_planes_before_relaxing": "Nb₂, Si₂ at 0.5 Å, Nb₂ at 1.4 Å, Nb₂Si₂ at 2.2 Å", "bare_work_function_eV": 4.37}, "film": {"formula": "TbHg", "space_group": "Pm-3m", "lattice_lengths_A": [3.695, 3.695, 3.695], "face": "(100)", "cells_in_the_ending": 1, "outer_planes_before_relaxing": "Tb, Hg at 1.8 Å", "bare_work_function_eV": 3.41}, "fit": "4 cells of TbHg(100) on 1 of Nb₅Si₃(100), with [011] along [001], in 50.7 Å² and 80 atoms; the film is strained by −3.3% and −4.0% in the plane and +4.8% along its normal", "values": {"work_of_separation_J_per_m2": 3.07, "shortest_distance_across_A": 2.73, "contact_potential_eV": -0.97}, "standard_errors": {"work_of_separation_J_per_m2": 0.07, "contact_potential_eV": 0.19, "shortest_distance_across_A": 0.13}, "definitions": {"work_of_separation_J_per_m2": "The energy to part the interface into two relaxed slabs, with the film still strained.", "shortest_distance_across_A": "The shortest distance between an atom of the substrate and one of the film.", "contact_potential_eV": "The film's work function less the substrate's, on the bare faces that join.", "standard_errors": "Rough allowances for tied endings, a field in a slab or charge in r²SCAN's bands. They aren't statistical, and leave out the method's own error."}, "search": ["the learned potential PET-MAD, with D3's dispersion, relaxed 48 placings of 6 pairs of endings, and has a work of separation of 3.04 J/m² for this one", "Nb₅Si₃ ends, before relaxing and in one cell of its face, in Nb₂, Si₂ at 0.5 Å, Nb₂ at 1.4 Å, Nb₂Si₂ at 2.2 Å", "TbHg ends, before relaxing and in one cell of its face, in Tb, Hg at 1.8 Å", "the potential has no spin, and was given Y in place of Tb"], "other_endings": ["in the same DFT with Nb₅Si₃ ending in Si₂, Nb₂ at 0.5 Å, Nb₂ at 1.2 Å, Si₂ at 1.7 Å, which ranks 0.02 J/m² behind: contact potential −1.16 eV and work of separation 3.22 J/m²", "in the same DFT with Nb₅Si₃ ending in Nb₂, Nb₂Si₂ at 0.8 Å, Nb₂ at 1.5 Å, Si₂ at 2.4 Å, which ranks 0.05 J/m² behind: contact potential −0.59 eV and work of separation 3.19 J/m²", "another pair of endings ties with the first, in this ranking or in the potential's alone, so its values could have come first"], "bonding": "shortest distance across 2.73 Å (Tb–Nb, the film's atom first); contacts within 1.17 times their covalent radii and 0.7 Å of both atoms' shortest: Tb–Nb 15.8 per nm² at 2.73–3.38 Å, Tb–Si 7.9 per nm² at 2.76–3.38 Å", "structure": {"cell_A": [[5.052, 0.0, 0.0], [0.0, 10.031, 0.0], [0.0, 0.0, 43.2]], "symbols": "Nb Nb Si Si Nb Nb Nb Nb Si Si Nb Nb Si Si Nb Nb Nb Nb Si Si Nb Nb Nb Nb Si Si Nb Nb Si Si Nb Nb Nb Nb Si Si Nb Nb Nb Nb Si Si Nb Nb Si Si Nb Nb Hg Tb Hg Tb Hg Tb Hg Tb Hg Tb Hg Tb Hg Tb Hg Tb Hg Tb Hg Tb Hg Tb Hg Tb Hg Tb Hg Tb Hg Tb Hg Tb", "substrate_atoms": 48, "positions_from_the_learned_potential_A": [[2.52, 0.71, 6.84], [5.05, 9.31, 6.84], [2.52, 3.23, 7.29], [5.04, 6.8, 7.29], [2.52, 7.87, 8.05], [0.0, 2.17, 8.06], [1.26, 5.02, 8.82], [3.79, 5.01, 8.83], [1.26, 0.0, 8.94], [3.79, 10.03, 8.93], [2.53, 2.17, 9.71], [5.05, 7.86, 9.71], [2.52, 6.66, 10.49], [0.0, 3.37, 10.49], [2.53, 9.25, 11.09], [0.0, 0.78, 11.09], [0.0, 5.78, 11.68], [2.53, 4.25, 11.68], [5.05, 8.38, 12.24], [2.53, 1.65, 12.24], [0.0, 2.82, 13.12], [2.53, 7.21, 13.12], [3.79, 0.0, 13.89], [1.26, 0.0, 13.89], [3.79, 5.02, 13.89], [1.26, 5.02, 13.89], [5.05, 7.21, 14.65], [2.53, 2.82, 14.65], [0.0, 1.65, 15.54], [2.53, 8.38, 15.54], [0.0, 4.27, 16.08], [2.53, 5.8, 16.09], [2.53, 0.77, 16.69], [0.0, 9.26, 16.68], [2.52, 3.39, 17.23], [0.0, 6.69, 17.3], [2.53, 7.82, 18.15], [5.05, 2.17, 18.05], [1.26, 5.02, 18.92], [3.79, 5.02, 18.91], [1.27, 10.0, 18.85], [3.79, 10.0, 18.85], [2.52, 2.18, 19.59], [0.01, 7.85, 19.84], [2.53, 6.71, 20.58], [5.03, 3.24, 20.42], [2.54, 9.36, 21.01], [0.01, 0.82, 20.89], [0.05, 7.11, 36.36], [2.58, 7.11, 34.59], [0.05, 7.12, 32.66], [2.58, 7.11, 30.7], [0.05, 7.11, 28.76], [2.58, 7.1, 26.96], [0.06, 6.96, 25.06], [2.59, 7.19, 23.4], [0.05, 2.09, 36.36], [2.58, 2.09, 34.59], [0.05, 2.1, 32.66], [2.58, 2.1, 30.7], [0.05, 2.1, 28.76], [2.58, 2.13, 26.82], [0.05, 2.16, 24.67], [2.58, 2.15, 22.73], [2.58, 9.61, 36.36], [0.05, 9.61, 34.59], [2.58, 9.62, 32.66], [0.05, 9.62, 30.7], [2.58, 9.62, 28.76], [0.05, 9.64, 26.8], [2.57, 9.84, 24.88], [0.04, 9.36, 23.16], [2.58, 4.6, 36.36], [0.05, 4.6, 34.59], [2.58, 4.61, 32.66], [0.05, 4.6, 30.7], [2.58, 4.6, 28.76], [0.05, 4.51, 26.71], [2.57, 4.53, 24.7], [0.09, 5.34, 22.16]], "relaxed_positions_A": [[2.52, 0.71, 6.84], [5.05, 9.31, 6.84], [2.52, 3.23, 7.29], [5.04, 6.8, 7.29], [2.52, 7.87, 8.05], [0.0, 2.17, 8.06], [1.26, 5.02, 8.82], [3.79, 5.01, 8.83], [1.26, 0.0, 8.94], [3.79, 10.03, 8.93], [2.53, 2.17, 9.71], [5.05, 7.86, 9.71], [2.52, 6.66, 10.49], [0.0, 3.37, 10.49], [2.53, 9.25, 11.09], [0.0, 0.78, 11.09], [0.0, 5.78, 11.68], [2.53, 4.25, 11.68], [5.05, 8.38, 12.24], [2.53, 1.65, 12.24], [0.0, 2.82, 13.12], [2.53, 7.21, 13.12], [3.79, 0.0, 13.89], [1.26, 0.0, 13.89], [3.79, 5.02, 13.89], [1.26, 5.02, 13.89], [5.05, 7.21, 14.65], [2.53, 2.82, 14.65], [0.0, 1.65, 15.54], [2.53, 8.38, 15.54], [0.0, 4.28, 16.1], [2.53, 5.79, 16.08], [2.53, 0.78, 16.71], [0.0, 9.25, 16.71], [2.53, 3.4, 17.24], [0.0, 6.69, 17.31], [2.53, 7.84, 18.17], [5.06, 2.15, 18.04], [1.27, 5.03, 18.92], [3.79, 5.03, 18.92], [1.27, 10.02, 18.89], [3.79, 10.02, 18.89], [2.53, 2.22, 19.6], [0.01, 7.85, 19.85], [2.53, 6.73, 20.6], [5.05, 3.22, 20.38], [2.54, 9.37, 21.06], [0.01, 0.82, 20.98], [0.04, 7.06, 36.41], [2.56, 7.06, 34.64], [0.04, 7.07, 32.71], [2.56, 7.07, 30.75], [0.04, 7.07, 28.82], [2.57, 7.05, 27.01], [0.05, 6.93, 25.15], [2.57, 7.18, 23.48], [0.04, 2.04, 36.41], [2.56, 2.05, 34.64], [0.04, 2.06, 32.71], [2.56, 2.05, 30.75], [0.04, 2.05, 28.82], [2.56, 2.11, 26.9], [0.03, 2.08, 24.67], [2.55, 2.1, 22.81], [2.56, 9.57, 36.41], [0.04, 9.57, 34.64], [2.57, 9.58, 32.71], [0.04, 9.57, 30.75], [2.56, 9.57, 28.82], [0.04, 9.62, 26.87], [2.56, 9.83, 24.98], [0.03, 9.27, 23.21], [2.56, 4.55, 36.41], [0.04, 4.55, 34.64], [2.57, 4.56, 32.71], [0.04, 4.56, 30.75], [2.56, 4.56, 28.82], [0.03, 4.45, 26.73], [2.56, 4.49, 24.75], [0.06, 5.28, 22.22]], "largest_force_eV_per_A": 0.052}, "run_times": ["structure search with the learned potential PET-MAD and D3 (80 atoms): 180 s on 16 vCPUs (AMD EPYC).", "r²SCAN+rVV10 relaxation of a slab in our DFT code, 7 runs (32 to 80 atoms): 44 to 213 s each on 16 vCPUs (AMD EPYC, Intel Xeon).", "r²SCAN+rVV10 single point of a slab in our DFT code, 7 runs (32 to 80 atoms): 32 to 314 s each on 16 vCPUs (AMD EPYC, Intel Xeon)."]}